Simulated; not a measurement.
{"fragment": "CH2NH2", "formula": "CH4N", "face": "RuAl(100)", "about": "Part of a network of reactions for the thermal atomic layer deposition of RuAl on itself. The slab was cut from the crystal at rev-vdW-DF2's lattice (a = 2.993 Å), and is 8.8 Å thick, with its lowest 57% of atoms held and Al outermost. In rev-vdW-DF2 it had the lowest surface energy of 8 endings of 5 low-index faces that aren't polar, each in its smallest cell, at chemical potentials midway between those of the film's equilibria with its two neighbouring solids. In rev-vdW-DF2's tests of this slab with Cl, CO and an adatom, a finer k-mesh than the energies' moved an energy of adsorption by up to 0.02 eV (0.9%), a wider cell (where the site was the same) by 0.02 eV (0.9%), and more held layers by 0.02 eV (1.2%), where the percentages are of those energies' mean size.", "method": "Plane-wave PAW DFT. rev-vdW-DF2 made the structures and vibrations, from starts that learned potentials proposed, and r²SCAN+rVV10, optB88-vdW and RPBE are single points on those structures. optB88-vdW is close kin to rev-vdW-DF2, so their agreement shows little, and RPBE has no dispersion, so it binds large fragments too weakly. A star marks what is adsorbed. Each fragment is alone in its cell on a clean face, where a film that grows is crowded and rough. Energies are electronic, with no zero-point energy unless they say so. The slab is Al48Ru36, with its lowest 48 atoms held, in a cell of 1.07 nm² by 25 Å, with a dipole correction. Its k-mesh is 2×2 shifted for structures and 3×3 for energies, which are extrapolated from a Gaussian smearing of 0.2 eV. Each energy had a search for lower electronic states. rev-vdW-DF2's also tested for a magnet, and the other methods have spin only where it found one. Free molecules and solids were relaxed in rev-vdW-DF2 too, in cells and meshes of their own, and each method has one cutoff for them and the slab. Atoms count as bonded within 1.22 times the sum of their covalent radii plus 0.1 Å, and hollows of different stacking aren't told apart. Wavenumbers are with the slab held still, so by the reduced mass the stretch of a bond to one of its atoms is too low, by up to about half where that atom is much the lighter.", "search": "The learned potential PET-MAD relaxed 40 starts, which were made by docking it at random sites. It then tried 16 changes to the lowest. Another learned potential relaxed 96 more starts. DFT relaxed 2 of the proposed structures.", "known_errors": ["Against 9 binding energies of H, O and small molecules on Ru, Rh and Ir, derived from measurements, the mean absolute error was 0.33 eV (29% of the mean size) in rev-vdW-DF2, 0.49 (43%) in r²SCAN+rVV10, 0.33 (29%) in optB88-vdW and 0.29 (25%) in RPBE. In rev-vdW-DF2, all of them were too strong. RPBE's error is mostly that of NH₃ and two alkanes, which it binds too weakly or not at all. In rev-vdW-DF2, 7 differences between them of over 0.2 eV (0.61 on average) were 25% off, and 100% had the right sign. So rev-vdW-DF2 missed our pass mark (0.2 eV and 25%, with differences under 50% off and 85% right in sign). Trends between faces are barely tested. No measured case had a halogen, a precursor or a large ligand, or was on Mo or a compound.", "A random 75 early fragments were searched again, about three times as hard and from another seed. In rev-vdW-DF2 that found a state over 0.1 eV lower (3% of a mean formation energy) in 6 of them, by at most 0.8 eV. The larger ones among them had had about 50 to 65 starts on PET-MAD, where later ones have 112."], "formation_energy_eV": {"reaction": "CH4(g) + NH3(g) → CH2NH2* + 1.5 H2(g)", "rev-vdW-DF2": 0.15, "r²SCAN+rVV10": 0.32, "optB88-vdW": 0.07, "RPBE": 0.77, "range": "0.70 eV, 214% of their mean size (0.25 eV without RPBE)", "signs": "agree"}, "in_rev-vdW-DF2": {"bonded": "C to 1 Al; N to 1 Al", "bonds_to_the_slab_Å": {"C1–Al(s)": [2.06], "N4–Al(s)": [2.06]}, "own_bonds_Å": {"C1–H2": 1.1, "C1–H3": 1.1, "C1–N4": 1.53, "N4–H5": 1.03, "N4–H6": 1.03}, "bader_charge_e": -0.86, "bader_charges_e": {"C1": -0.34, "H2": -0.03, "H3": -0.02, "N4": -1.17, "H5": 0.35, "H6": 0.35}, "work_function_eV": {"clean": 3.36, "with_it": 3.0}, "largest_move_of_a_slab_atom_Å": 0.24, "poses_and_their_eV_above_it_on_the_structures_mesh": [["C to 1 Al; N to 1 Al", 0.0], ["C to 1 Al", 0.87]], "structure_Å": "C1 0.00 0.00 2.16; H2 0.93 -0.45 2.54; H3 -0.35 0.73 2.91; N4 -1.03 -1.14 2.09; H5 -0.80 -1.88 2.76; H6 -1.94 -0.77 2.37; Al(s) 0.31 0.67 0.23; Al(s) -1.29 -1.75 0.13"}, "run_times": ["a search for a fragment's poses with the learned potential PET-MAD (90 atoms): 167 s on 16 vCPUs (AMD EPYC).", "relaxations with a learned potential, and not DFT (90 atoms): 19 s on one shared H100.", "rev-vdW-DF2 relaxation of a slab, 3 runs (84 to 90 atoms): 28 to 110 s each on 16 vCPUs (AMD EPYC).", "rev-vdW-DF2 single point on a slab, with a search for lower electronic states, 3 runs (84 to 90 atoms): 19 to 400 s each on 16 vCPUs (AMD EPYC).", "r²SCAN+rVV10 single point on a slab, with a search for lower electronic states, 2 runs (84 to 90 atoms): 89 to 188 s each on 16 vCPUs (AMD EPYC).", "optB88-vdW single point on a slab, with a search for lower electronic states, 2 runs (84 to 90 atoms): 42 to 57 s each on 16 vCPUs (AMD EPYC).", "RPBE single point on a slab, with a search for lower electronic states, 2 runs (84 to 90 atoms): 21 to 36 s each on 16 vCPUs (AMD EPYC).", "rev-vdW-DF2 force constants of an adsorbate by finite differences in the DFT code (90 atoms): 548 s on 16 vCPUs (AMD EPYC)."]}